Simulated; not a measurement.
{"formula": "Tl3USn2S6", "space_group": "C2/m", "property": "refractive index and optical absorption", "method": {"name": "r²SCAN+rVV10 by independent particles, moved to HSE06's gap, without excitons, local fields, phonons or spin–orbit coupling", "program": "dft", "known_error": "We have no test on magnets, and in our tests on 54 other crystals with direct gaps over 1.2 eV, it missed the refractive index measured below the gap by 3% on average."}, "notes": ["In a magnet one shift for all transitions is crude, and those within an ion's own shell, which colour many such crystals, are missing. With Tl and uranium, spin–orbit coupling could lower the edge by anything from almost nothing to about 1.2 eV, and no value from this spectrum is corrected for that. If p, d or f levels of Tl and uranium form a band edge, spin–orbit coupling mixes them, which can brighten a weak or forbidden transition, though not one that parity forbids. r²SCAN+rVV10 misplaces the f levels of uranium, so the transitions from or to them are unreliable.", "Spin–orbit coupling, which is left out, splits a partly filled f shell, and may change the gap and this spectrum markedly.", "The onsets share the error of HSE06's gap. We have no test on such magnets, and in our tests on four magnetic dioxides of actinides HSE06 missed the measured gap by 0.3 eV on average.", "The remaining notes are on the crystal's structure and ground state.", "A partly filled 5f shell has several states in r²SCAN, and a calculation can end in one that is up to 0.1 eV per atom above the lowest, with another gap and another ranking of the magnetic orders.", "The ground state's moments on uranium are the spins alone, without the orbital moments that spin–orbit coupling brings. The real moments on uranium, and their order, may be quite different, or they may vanish.", "r²SCAN puts the filled 5f levels of uranium too high and the empty ones too low, so the real gap may be much wider than r²SCAN's.", "With spin–orbit coupling a gap in r²SCAN+rVV10 is usually too narrow, so it needn't be nearer the real one than the gap without.", "r²SCAN+rVV10 can choose the wrong magnetic order, or give one to a crystal that really has none."], "values": {"refractive_index_at_long_wavelengths": 3.08, "electronic_permittivity": 9.5, "refractive_index_at_589_nm": 3.63, "refractive_index_at_589_nm_by_polarisation": {"along c": 3.5, "perpendicular to the bc plane": 3.67, "along b": 3.73}, "birefringence_at_long_wavelengths": 0.156, "birefringence_at_589_nm": 0.226, "abbe_number": null, "onset_of_direct_absorption_at_1_per_μm_eV": 1.84, "onset_above_band_gap_eV": 0.16, "onset_of_direct_absorption_at_10_per_μm_eV": 2.33, "direct_absorption_at_589_nm_per_μm": 8.0, "efficiency_of_an_ideal_solar_cell_0.5_μm_thick_by_direct_absorption_percent": 24.7}, "structure": {"cell": {"a": 7.189, "b": 12.301, "c": 7.562, "beta": 107.83}, "sites": [["Tl", "2a", 0, 0, 0], ["Tl", "4g", 0, 0.3283, 0], ["U", "2d", 0, 0.5, 0.5], ["Sn", "4h", 0, 0.1671, 0.5], ["S", "4i", 0.2658, 0, 0.7113], ["S", "8j", 0.2192, 0.3454, 0.6987]], "relaxed_in": "r²SCAN+rVV10", "starting_structure": "a calculated one from the Alexandria database"}, "ground_state": {"method": "r²SCAN+rVV10", "program": "dft", "energy_above_hull_meV_per_atom": 5, "magnetic_order": "antiferromagnetic"}, "notes_on_the_results": {"notes": ["Every transition is moved up by 0.56 eV, which makes the least direct gap 1.70 eV, as in HSE06. That is also its band gap, to within 0.02 eV.", "The transition across r²SCAN+rVV10's least direct gap is forbidden or nearly so: its Kane energy 2|p|²/m is under 0.01 eV. The first transition at that point whose mean Kane energy is 1 eV or more lies 1.79 eV higher.", "The polarisations' onsets lie close together: their spread, from where one reaches 1 per μm to where all do, is 0.03 eV.", "Up to 9 eV, the mean ε₂, smoothed by 0.1 eV, has a peak of 16 at 4.0 eV.", "Light of 589 nm lies above the direct gap, so the index there is the real part of a complex one, which we haven't tested and which can change fast with the wavelength. The mean index doesn't rise from 656 nm to 486, where it is 3.67 and 3.61, so it has no Abbe number.", "Sunlight (AM1.5G) offers 22.9 mA/cm² above the band gap of 1.68 eV, of which a film 500 nm thick on a mirror, with no reflection at its front, absorbs 19.4. With only the radiative loss of a perfect absorber with that gap, a film's efficiency would be 24.7%."]}, "run_times": {"this_property": ["HSE06 single point with band energies (24 atoms, 12 k-points, bands at 8 k-points, spin-polarised): 35 min on 16 vCPUs (AMD EPYC).", "HSE06 single point with band energies (24 atoms, 12 k-points, bands at 8 k-points, spin-polarised): 50 min on 32 vCPUs (Intel Xeon).", "PBEsol+U single point, 2 runs (24 atoms, 4 k-points, spin-polarised): 28 to 42 s each on 4 vCPUs (Intel Xeon).", "PBEsol+U single point (24 atoms, 4 k-points, spin-polarised): 55 s on 16 vCPUs (Intel Xeon).", "PBEsol+U search for the lowest filling of the orbitals (24 atoms, 4 k-points, spin-polarised, light settings): 11 min on 4 vCPUs (Intel Xeon).", "r²SCAN+rVV10 single point with independent-particle optics, 2 runs (24 atoms, 81 k-points, spin-polarised): 94 s (1 k-point for the optics, 61 empty bands) and 61 min (138 empty bands, k·p interpolation between the k-points) on 16 vCPUs (Intel Xeon).", "Together these used 54 vCPU-hours."]}}